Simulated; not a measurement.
{"formula": "CaMgOS", "space_group": "Pca2_1", "property": "elastic stiffness", "method": {"name": "r²SCAN, from the stresses under strains of about 1% with the atoms relaxed, at 0 K", "program": "dft", "known_error": "In our tests of r²SCAN on semiconductors and insulators without moments, the bulk modulus was typically 6% from the measured one (167 crystals), and the shear modulus 4%, mostly too high (57)."}, "notes": ["The constants are the independent ones, in Voigt's notation, with x along a and y in the plane of a and b.", "The first three moduli are a polycrystal's, as Hill's means of Reuss's and Voigt's bounds, and they give the sound speeds and the Debye temperature. The hydrostatic bulk modulus is a single crystal's, in the limit of zero pressure. The minimum conductivity is Cahill's estimate of what vibrations alone would carry in the same solid fully disordered, at high temperature, and isn't the crystal's.", "An elastically stable crystal can still have unstable vibrations.", "The remaining notes are on the crystal's structure and ground state.", "The gap in r²SCAN is typically 20 to 30% too narrow, by our tests."], "values": {"bulk_modulus_GPa": 75.9, "shear_modulus_GPa": 42.3, "young_modulus_GPa": 107, "poisson_ratio": 0.26, "elastically_stable": true, "elastic_constants_GPa": {"C11": 121, "C12": 49.0, "C13": 35.6, "C22": 143, "C23": 41.7, "C33": 172, "C44": 39.8, "C55": 34.6, "C66": 38.7}, "density_g_per_cm3": 2.59, "hydrostatic_bulk_modulus_GPa": 75.4, "bulk_modulus_bounds_GPa": [75.4, 76.5], "shear_modulus_bounds_GPa": [41.4, 43.2], "universal_anisotropy_index": 0.23, "bulk_over_shear_modulus": 1.79, "young_moduli_along_x_y_z_GPa": [101, 118, 155], "linear_compressibilities_along_x_y_z_per_TPa": [5.56, 4.02, 3.69], "longitudinal_sound_speed_km_per_s": 7.15, "transverse_sound_speed_km_per_s": 4.04, "mean_sound_speed_km_per_s": 4.5, "debye_temperature_K": 511, "minimum_lattice_thermal_conductivity_W_per_m_K": 1.2}, "structure": {"cell": {"a": 5.846, "b": 8.811, "c": 5.599}, "sites": [["Ca", "4a", 0.0004, 0.1668, 0], ["Mg", "4a", 0.1056, 0.5715, 0.0943], ["O", "4a", 0.0899, 0.5799, 0.4477], ["S", "4a", 0.0087, 0.1601, 0.4996]], "relaxed_in": "r²SCAN", "starting_structure": "a calculated one from the Open Quantum Materials Database"}, "ground_state": {"method": "r²SCAN", "program": "dft", "energy_above_hull_meV_per_atom": 128, "magnetic_order": "none"}, "run_times": {"this_property": ["r²SCAN relaxation in a fixed cell for the elastic constants, 6 runs (16 atoms, 72 k-points): from 13 s to 34 s (both of those: 5 steps) on 16 vCPUs, summing to 2.1 min."]}}